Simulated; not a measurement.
{"formula": "LaIr2Zn2", "space_group": "P4/mmm", "property": "vacancy", "of": {"defect": "Zn vacancy", "charge": 0}, "method": {"name": "r²SCAN supercell, relaxed in a fixed cell", "program": "dft", "known_error": "In 25 pure metals the vacancy's energy was 0.3 eV from the measured one on average and up to 1.1 eV off; no alloy or metallic compound was checked, and of magnetic compounds only two oxides, whose O vacancies were 0.3 and 0.9 eV too high."}, "notes": ["It is in a supercell of 50 atoms that repeats every 10.8 Å.", "In the compound the chemical potential of Zn is at most its element's, and wherever it is lower, the vacancy costs less by as much.", "The values leave out spin–orbit coupling."], "structure": {"cell": {"a": 4.098, "c": 5.63}, "sites": [["La", "1a", 0, 0, 0], ["Ir", "2h", 0.5, 0.5, 0.2246], ["Zn", "2e", 0, 0.5, 0.5]], "relaxed_in": "r²SCAN", "starting_structure": "a calculated one from the Alexandria database"}, "values": {"formation_energy_with_its_atom_put_in_its_element_eV": 1.97, "the_same_with_no_atom_moved_eV": 2.14, "element_as": "hcp Zn (space group P6_3/mmc)", "change_of_net_moment_muB": 0.0}, "ground_state": {"method": "r²SCAN", "program": "dft", "energy_above_hull_meV_per_atom": 40, "magnetic_order": "none"}, "notes_on_the_results": {"notes": ["Relaxing moves the nearest atoms: 4 Ir by 0.09 Å outwards; 4 Zn by 0.01 Å inwards.", "A learned potential (PET-OMat) gave DFT its first guess, and found no other low minimum by pushing the atoms around this vacancy."]}, "run_times": {"this_property": ["The learned potential PET-OMat, relaxations of a supercell with a vacancy (49 atoms, 1 defect position): 27 s on 16 vCPUs (AMD EPYC).", "r²SCAN relaxation in a fixed cell, 2 runs (3×3×3 k-mesh, 5 steps): 37 s (50 atoms) and 40 s (49 atoms) on 16 vCPUs (AMD EPYC).", "r²SCAN single point, 4 runs (49 atoms): from 18 s (3×3×3 k-mesh) to 2.0 min (192 k-points) on 16 vCPUs (AMD EPYC), summing to 5.1 min.", "r²SCAN single point, 2 runs (5 atoms): 5 s (270 k-points) and 15 s (1,920 k-points) on 4 vCPUs (AMD EPYC).", "Together these used 1.9 vCPU-hours.", "Its runs, timed or not, include those on the perfect crystal, but not any shared ones behind its element's energy."]}}